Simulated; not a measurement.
{"formula": "Na2Zn2Si2O7", "space_group": "Ama2", "property": "relaxed structure and formation energy", "method": {"name": "r²SCAN", "program": "dft", "known_error": "On oxides and halides in our tests, it missed measured formation enthalpies by 0.07 eV per atom and volumes by 1% on average. Its competing phases and elements may have used any of our builds. Put on one zero, their energies agreed within 0.13 meV per atom in nine of ten, but about one magnetic run in fifty ended in another state."}, "notes": ["A learned potential took the relaxation's first steps, and DFT finished it. No distortion of lower symmetry was looked for, except any that an order of spins or orbitals brings, so the crystal may be unstable against one.", "The hull is built from a list of measured and predicted phases of these elements, in the same method. Most of those were relaxed by a learned potential and then loosely by DFT, which in a few left the potential's cell as it was.", "A label such as Na1 counts that element's sites, in the structure's order.", "The formation energy is relative to bcc Na, hcp Zn, diamond Si and O₂ molecules.", "Our list of phases has no other structure of this formula, so none was compared.", "The gap in r²SCAN is typically 20 to 30% too narrow, by our tests."], "values": {"formation_energy_eV_per_atom": -2.415, "energy_above_hull_meV_per_atom": 0, "cohesive_energy_eV_per_atom": 5.05, "band_gap_eV": 4.06, "gap_is_direct": false, "least_direct_gap_eV": 4.38, "density_g_per_cm3": 3.59, "volume_Å3_per_atom": 12.28, "magnetic_order": "none", "dimensions_of_bonding": 3, "is_polar": true, "nearest_neighbours_Å": {"Si–O": 1.61, "Zn–O": 1.89, "Na–O": 2.32}, "neighbours": {"Na1": "8 O (4 at 2.32 to 2.42 and 4 at 2.72 to 2.87 Å) and 2 Zn at 2.86 Å", "Na2": "6 O at 2.38 to 2.89 Å [2 more O at 3.40 Å]", "Zn": "4 O at 1.89 to 2.06 Å [ZnO₄, with angles of 95 to 126°]", "Si": "4 O at 1.61 to 1.66 Å [SiO₄ tetrahedron, angles 104 to 112°]", "O1": "2 Si at 1.66 Å (128° apart) and 2 Na at 2.59 and 2.89 Å", "O2": "1 Si at 1.64 Å, 2 Zn at 1.97 and 2.06 Å and 2 Na at 2.72 and 2.87 Å", "O3 and O4": "1 Si at 1.61 to 1.62 Å, 1 Zn at 1.89 to 1.95 Å (Si–O–Zn 117 to 131°) and 2 Na at 2.32 to 2.42 Å"}, "shortest_distances_of_other_pairs_Å": {"Si–Si": 2.99, "Zn–Si": 3.04, "Na–Si": 3.18, "Zn–Zn": 3.42, "Na–Na": 3.43}, "lowest_mixture_of_other_formulas": [{"formula": "Na2Zn3Si2O8", "space_group": "P1", "share_of_atoms": 0.577, "formation_energy_eV_per_atom": -2.311, "structure_is_from": "the Materials Project"}, {"formula": "Na2ZnSi2O6", "space_group": "Fdd2", "share_of_atoms": 0.423, "formation_energy_eV_per_atom": -2.545, "structure_is_from": "the Materials Project"}], "energy_above_that_mixture_meV_per_atom": -5}, "structure": {"cell": {"a": 13.634, "b": 9.2, "c": 5.089}, "sites": [["Na", "4a", 0, 0, 0], ["Na", "4b", 0.25, 0.0361, 0.0139], ["Zn", "8c", 0.0801, 0.2141, 0.5474], ["Si", "8c", 0.1403, 0.3787, 0.0407], ["O", "4b", 0.25, 0.312, 0.1173], ["O", "8c", 0.0625, 0.2636, 0.1735], ["O", "8c", 0.1271, 0.3875, 0.7266], ["O", "8c", 0.1285, 0.036, 0.6785]], "relaxed_in": "r²SCAN", "before_relaxation": {"source": "a calculated one from the Materials Project", "space_group": "Ama2", "cell": {"a": 13.821, "b": 9.376, "c": 5.17}, "sites": [["Na", "4a", 0, 0, 0], ["Na", "4b", 0.25, 0.0361, 0.0136], ["Zn", "8c", 0.08, 0.2145, 0.5495], ["Si", "8c", 0.1403, 0.3803, 0.0409], ["O", "4b", 0.25, 0.3147, 0.1147], ["O", "8c", 0.0634, 0.2662, 0.1762], ["O", "8c", 0.126, 0.3878, 0.7286], ["O", "8c", 0.129, 0.0366, 0.6771]]}}, "notes_on_the_results": {"notes": ["Through its 8 O, Na1 shares faces with 2 Zn, edges with 2 Na, 2 Zn and 2 Si, and corners with 4 Na, 2 Zn and 4 Si. Through its 6 O, Na2 shares edges with 2 Na and 2 Si, and corners with 2 Na (Na–O–Na 147°), 4 Zn and 4 Si. Through its 4 O, Zn shares a face with 1 Na, an edge with 1 Na, and corners with 3 Na, 2 Zn (Zn–O–Zn 116°) and 4 Si. Through its 4 O, Si shares edges with 2 Na, and corners with 4 Na, 4 Zn and 1 Si (Si–O–Si 128°).", "The relaxed crystal is itself among the listed phases, one from the Materials Project, and the Materials Project or the COD lists a sample in its space group.", "No moments survive from a start with parallel spins.", "The band gap is indirect, from a point near k = (0, 0.01, 0.64) to Γ. The least direct gap lies at Γ. Here k is in the reciprocal axes of the conventional cell."]}, "run_times": {"relaxation_and_ground_state": ["The learned potential PET-MAD, first guess at the structure, which DFT may not use (26 atoms): 15 s on 4 vCPUs (Intel Xeon).", "r²SCAN single point (26 atoms, 30 k-points, spin-polarised): 30 s on 4 vCPUs (AMD EPYC).", "r²SCAN single point (26 atoms, 120 k-points): 14 s on 16 vCPUs (AMD EPYC).", "r²SCAN relaxation (26 atoms, 30 k-points, 6 steps): 14 s on 16 vCPUs (AMD EPYC).", "r²SCAN single point with band energies (26 atoms, 30 k-points, bands at 63 k-points): 19 s on 16 vCPUs (AMD EPYC).", "r²SCAN single point with band energies, 2 runs (26 atoms, 30 k-points): 22 s (bands at 14 k-points) and 24 s (bands at 19 k-points) on 4 vCPUs (AMD EPYC).", "Together these used 19 vCPU-minutes."]}}